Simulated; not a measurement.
{"formula": "Cd4TeSe2S", "space_group": "I-42m", "property": "surface energy and band edges", "of": {"face": "(1 0 2)", "termination": "Cd4TeSe2S, with Cd4TeSe2S at 2.17 Å beneath it as cut"}, "method": {"name": "r²SCAN+rVV10 on a slab, with HSE06 for the band edges that are marked so", "program": "dft", "known_error": "In our tests on ten faces, ionisation energies were on average 0.4 eV off in HSE06 and 0.8 in r²SCAN, and up to 1.1 and 1.7 too low (MgO), and seven faces' affinities 0.3 and 0.4 eV off on average, and up to 0.9 and 1.2; the surface energy is untested."}, "notes": ["The cut breaks 3.8 Cd–Se (2.65 Å), 1.9 Cd–S (2.54 Å) and 1.9 Cd–Te (2.80 Å) bonds per nm², for the two new faces together.", "The slab is bare and stoichiometric. A learned potential (PET-OMat) chose its cut and starting positions, from which r²SCAN+rVV10 relaxed it, with its middle held. A reconstruction may have been missed.", "The remaining notes are on the crystal's structure and ground state.", "Without spin–orbit coupling, a narrow gap in r²SCAN+rVV10 of a compound of Sb, Te, Hg or Tl can be too wide as well as too narrow.", "With spin–orbit coupling a gap in r²SCAN+rVV10 is usually too narrow, so it needn't be nearer the real one than the gap without."], "structure": {"cell": {"a": 6.148, "c": 12.239}, "sites": [["Cd", "8i", 0.2318, 0.2318, 0.6266], ["Te", "2a", 0, 0, 0], ["Se", "4d", 0, 0.5, 0.25], ["S", "2b", 0, 0, 0.5]], "relaxed_in": "r²SCAN+rVV10", "starting_structure": "a calculated one from the Alexandria database", "slab": {"atoms": 64, "thickness_A": 17.3, "surface_cell": {"a": 6.15, "b": 17.35, "gamma": 90.0}}}, "values": {"surface_energy_J_per_m2": 0.46, "ionisation_energy_eV": 5.88, "electron_affinity_eV": 4.8, "ionisation_energy_hse06_eV": 6.14, "electron_affinity_hse06_eV": 4.58, "gap_at_face_eV": 1.08, "tensile_surface_stress_averaged_over_directions_N_per_m": 0.3, "outer_atoms_move_out_from_slab_middle_A": {"Cd": -0.52, "Se": 0.18, "Te": 0.36, "S": 0.1}}, "ground_state": {"method": "r²SCAN+rVV10", "program": "dft", "energy_above_hull_meV_per_atom": 11, "magnetic_order": "none"}, "notes_on_the_results": {"notes": ["The values leave out spin–orbit coupling, which takes the crystal's gap from 1.08 to 0.96 eV, and can move both band edges."]}, "run_times": {"this_property": ["The learned potential PET-OMat, first guess at the structure, which DFT may not use (8 atoms): 9 s on 4 vCPUs (AMD EPYC).", "The learned potential PET-OMat, screening and relaxations of candidate slabs, 3 runs (at most 128 atoms): from 41 s (1 face) to 5.3 min (13 faces) on 16 vCPUs (Intel Xeon), summing to 7.0 min.", "r²SCAN+rVV10 relaxation in a fixed cell, 3 runs (cell with vacuum): from 66 s (24 atoms, 9 k-points, 6 steps) to 1.9 min (40 atoms, 3 k-points, 5 steps) on 4 vCPUs (Intel Xeon 6975P-C), summing to 4.7 min.", "r²SCAN+rVV10 relaxation in a fixed cell, 3 runs (cell with vacuum): from 36 s (32 atoms, 9 k-points, 5 steps) to 66 s (64 atoms, 3 k-points, 5 steps) on 16 vCPUs (AMD EPYC), summing to 2.7 min.", "r²SCAN+rVV10 single point, 11 runs: from 5 s (8 atoms, 4×4×4 k-mesh) to 2.5 min (40 atoms, 8 k-points, cell with vacuum) on 4 vCPUs, summing to 11 min.", "r²SCAN+rVV10 single point, 3 runs (cell with vacuum): from 18 s (24 atoms, 16 k-points) to 58 s (64 atoms, 8 k-points) on 16 vCPUs (AMD EPYC), summing to 1.8 min.", "r²SCAN+rVV10 single point with band energies, 3 runs (cell with vacuum): from 46 s (32 atoms, 16 k-points, bands at 13 k-points) to 3.1 min (64 atoms, 8 k-points, bands at 14 k-points) on 16 vCPUs (AMD EPYC), summing to 5.1 min.", "r²SCAN+rVV10 single point with band energies, 2 runs (8 atoms, bands at 1 k-point): 9 s (32 k-points) and 11 s (75 k-points) on 4 vCPUs (Intel Xeon Platinum 8488C).", "HSE06 single point (8 atoms, 75 k-points): 22 s on 16 vCPUs (AMD EPYC).", "HSE06 single point (40 atoms, 2 k-points, cell with vacuum): 11 min on 32 vCPUs (Intel Xeon).", "HSE06 single point, 2 runs (24 atoms, 4 k-points, cell with vacuum): 5.4 to 11 min each on 16 vCPUs.", "Together these used 16 vCPU-hours.", "These runs were for 3 cuts of its faces together."]}}